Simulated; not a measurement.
{"formula": "Cs3AcNp2Te6", "space_group": "C2/m", "property": "magnetic ground state among collinear orders", "method": {"name": "r²SCAN+rVV10", "program": "dft", "known_error": "On compounds of Ce, Yb and the actinides in our tests, it told rightly whether a magnet has a net moment or is an antiferromagnet in 29 of 41, and gave moments to 30 of 43 that have no magnetic order."}, "notes": ["The moments are spins alone, and a site's is that within a sphere whose radius is about 0.4 of its atom's shortest bond.", "A label such as Te1 counts that element's sites, in the structure's order.", "A partly filled 5f shell has several states in r²SCAN, and a calculation can end in one that is up to 0.1 eV per atom above the lowest, with another gap and another ranking of the magnetic orders.", "The moments on neptunium are the spins alone, without the orbital moment, which opposes the spin and is usually as large or larger. The real moments on neptunium, and their order, may be quite different, or they may vanish.", "Spin–orbit coupling, which is left out, splits the 5f bands of neptunium, and may change the band gap markedly.", "With moments on an open 5f shell, the gap in r²SCAN+rVV10 was typically one to two thirds of HSE06's in our tests, both without spin–orbit coupling, which may narrow them."], "caution": "Some of these results are doubtful; see the notes after them.", "values": {"magnetic_order": "ferromagnetic", "kind_of_order_is_decided_in_this_method": false, "net_moment_μB_per_formula_unit": 8.0, "magnetisation_T": 0.18, "site_moments_μB": {"Np": 3.87, "Te1": -0.03, "Te2": -0.03}, "list_of_orders": [{"order": "spins opposed in half of the Np–Np pairs at 4.70 Å, none at 4.73 Å and half at 9.27 Å", "energy_meV_per_magnetic_atom": -18.7}, {"order": "spins opposed in half of the Np–Np pairs at 4.70 Å, all at 4.73 Å and half at 9.27 Å", "energy_meV_per_magnetic_atom": -17.0}, {"order": "spins opposed in none of the Np–Np pairs at 4.70 Å, all at 4.73 Å and none at 9.27 Å", "energy_meV_per_magnetic_atom": -17.0}, {"order": "spins opposed in none of the Np–Np pairs at 4.70 Å, all at 4.73 Å and all at 9.27 Å", "energy_meV_per_magnetic_atom": -16.7}, {"order": "spins opposed in all of the Np–Np pairs at 4.70 Å, all at 4.73 Å and none at 9.27 Å", "energy_meV_per_magnetic_atom": -14.5}, {"order": "parallel spins", "energy_meV_per_magnetic_atom": 0}]}, "structure": {"cell": {"a": 8.148, "b": 14.143, "c": 9.285, "beta": 107.18}, "sites": [["Cs", "2a", 0, 0, 0], ["Cs", "4g", 0, 0.3374, 0], ["Ac", "2d", 0, 0.5, 0.5], ["Np", "4h", 0, 0.1673, 0.5], ["Te", "4i", 0.2193, 0, 0.6968], ["Te", "8j", 0.2394, 0.3274, 0.6992]], "relaxed_in": "r²SCAN+rVV10", "starting_structure": "a calculated one from the Alexandria database"}, "ground_state": {"method": "r²SCAN+rVV10", "program": "dft", "energy_above_hull_meV_per_atom": 0}, "notes_on_the_results": {"notes": ["By their coarse meshes of k-points, the list's energies can be several meV off.", "The magnetic order is undecided, since the states that were compared may fill their orbitals differently. The values are for the one that ends lowest.", "This is the lowest state found from ten collinear starts. The list's distances and energies, per Np, are from rougher runs with fewer k-points, on the structure relaxed from parallel spins. With the two compared states relaxed and with the full k-points, the best other state lies 1.4 meV per Np higher. The list leaves out further states, from −13.7 up.", "The rougher runs and the final ones disagree by far more than their k-points explain, so they probably reached different fillings of the orbitals. So the differences from parallel spins in the list aren't couplings of the spins, and the order is in doubt.", "Its bands and formation energy have no values with spin–orbit coupling, since the further runs for that didn't find the crystal's gap again, even without the coupling.", "The sizes of their spin moments in μB with the coupling, and in brackets without it, are: Np 3.73 (3.85), net 7.75 (8.00) per formula unit."]}}